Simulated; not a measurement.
{"formula": "BaCrP2O7", "space_group": "P-1", "property": "relaxed structure and formation energy", "method": {"name": "r²SCAN+U (U = 1 eV on Cr)", "program": "dft", "known_error": "On oxides and halides with a U in our tests, it missed measured formation enthalpies by 0.03 eV per atom and volumes by 1% on average. Its competing phases and elements may have used any of our builds. Put on one zero, their energies agreed within 0.13 meV per atom in nine of ten, but about one magnetic run in fifty ended in another state."}, "notes": ["A learned potential took the relaxation's first steps, and DFT finished it. No distortion of lower symmetry was looked for, except any that an order of spins or orbitals brings, so the crystal may be unstable against one.", "The hull is built from a list of measured and predicted phases of these elements, in the same method. Most of those were relaxed by a learned potential and then loosely by DFT, which in a few left the potential's cell as it was.", "The energies of the metals with a U, and of O₂, F₂ and Cl₂, each have a shift that is fitted to measured formation enthalpies.", "A label such as P1 counts that element's sites, in the structure's order.", "The formation energy is relative to bcc Ba, Cr's fitted energy, black P (measured enthalpies usually start from red P or else from white P, which lies higher) and O₂'s fitted energy.", "Our list of phases has no other structure of this formula, so none was compared.", "Its gap is called direct or indirect in the zone of the magnetic cell, which is twice as large as the crystal's primitive cell and folds its bands.", "In our tests on oxides, the gap in r²SCAN with a U missed measured ones by 0.5 eV on average, and was about as often too wide as too narrow.", "r²SCAN+U can choose the wrong magnetic order, or give one to a crystal that really has none."], "caution": "Some of these results are doubtful; see the notes after them.", "structure": {"cell": {"a": 5.367, "b": 7.342, "c": 7.6, "alpha": 76.58, "beta": 90.27, "gamma": 86.12}, "sites": [["Ba", "2i", 0.2225, 0.229, 0.4274], ["Cr", "2i", 0.205, 0.3509, 0.8999], ["P", "2i", 0.2763, 0.8231, 0.9021], ["P", "2i", 0.2866, 0.7352, 0.2896], ["O", "2i", 0.0644, 0.6118, 0.3006], ["O", "2i", 0.0682, 0.6868, 0.907], ["O", "2i", 0.2346, -0.0002, 0.759], ["O", "2i", 0.2644, 0.8818, 0.0956], ["O", "2i", 0.2749, 0.8469, 0.4332], ["O", "2i", 0.4673, 0.2806, 0.1014], ["O", "2i", 0.4664, 0.3831, 0.7032]], "relaxed_in": "r²SCAN+U (U = 1 eV on Cr)", "before_relaxation": {"source": "a measured one from the Crystallography Open Database", "space_group": "P-1", "cell": {"a": 5.382, "b": 7.271, "c": 7.589, "alpha": 76.67, "beta": 89.91, "gamma": 86.38}, "sites": [["Ba", "2i", 0.2268, 0.2303, 0.4263], ["Cr", "2i", 0.2092, 0.3508, 0.9003], ["P", "2i", 0.2738, 0.8259, 0.904], ["P", "2i", 0.2818, 0.7343, 0.2912], ["O", "2i", 0.058, 0.611, 0.302], ["O", "2i", 0.065, 0.691, 0.904], ["O", "2i", 0.24, 0.004, 0.76], ["O", "2i", 0.262, 0.884, 0.097], ["O", "2i", 0.275, 0.843, 0.432], ["O", "2i", 0.474, 0.279, 0.101], ["O", "2i", 0.476, 0.383, 0.702]]}}, "values": {"formation_energy_eV_per_atom": -2.749, "energy_above_hull_meV_per_atom": 1, "band_gap_eV": 2.84, "gap_is_direct": false, "least_direct_gap_eV": 2.87, "density_g_per_cm3": 4.15, "volume_Å3_per_atom": 13.21, "magnetic_order": "antiferromagnetic", "kind_of_order_is_decided_in_this_method": true, "net_moment_μB_per_formula_unit": 0.0, "dimensions_of_bonding": 3, "is_polar": false, "nearest_neighbours_Å": {"P–O": 1.49, "Cr–O": 2.03, "Ba–O": 2.68}, "neighbours": {"Ba": "10 O (9 at 2.68 to 2.99 and 1 at 3.35 Å) [1 more O at 3.53 Å]", "Cr": "5 O (4 at 2.03 to 2.07 and 1 at 2.54 Å) [distorted CrO₅ square pyramid; 1 more O at 3.01 Å]", "P1 and P2": "4 O at 1.49 to 1.63 Å", "O1": "1 P at 1.54 Å, 1 Cr at 2.05 Å (P–O–Cr 123°) and 2 Ba at 2.82 and 2.99 Å", "O2": "1 P at 1.54 Å, 2 Cr at 2.07 and 2.54 Å and 1 Ba at 2.89 Å", "O3": "1 P at 1.49 Å and 1 Ba at 2.68 Å", "O4": "2 P at 1.61 and 1.63 Å (125° apart)", "O5": "1 P at 1.51 Å and 3 Ba (1 at 2.79, 1 at 2.86 and 1 at 2.92 Å)", "O6": "1 P at 1.53 Å, 1 Cr at 2.03 Å (P–O–Cr 128°) and 1 Ba at 2.77 Å", "O7": "1 P at 1.53 Å, 1 Cr at 2.04 Å (P–O–Cr 126°) and 2 Ba at 2.94 and 3.35 Å"}, "shortest_distances_of_other_pairs_Å": {"Ba–P": 3.46, "Cr–Cr": 3.59, "Ba–Cr": 3.9}, "lowest_mixture_of_other_formulas": [{"formula": "BaCr2(P2O7)2", "space_group": "P-1", "share_of_atoms": 0.509, "formation_energy_eV_per_atom": -2.664, "structure_is_from": "the Materials Project"}, {"formula": "Ba2P2O7", "space_group": "Pnma", "share_of_atoms": 0.367, "formation_energy_eV_per_atom": -3.112, "structure_is_from": "the Materials Project"}, {"formula": "Cr2O3", "space_group": "R-3c", "share_of_atoms": 0.106, "formation_energy_eV_per_atom": -2.375, "structure_is_from": "the Materials Project"}, {"formula": "P", "share_of_atoms": 0.018}], "energy_above_that_mixture_meV_per_atom": 1}, "measured": ["Measured at an unlisted temperature: a = 5.382 Å, b = 7.271 Å, c = 7.589 Å, α = 76.67°, β = 89.91° and γ = 86.38° (Maaß et al., Zeitschrift für anorganische und allgemeine Chemie 627, 2081, 2001; COD 1534855). The relaxed volume is 0.8% larger. In the measured cell, the relaxed fractional coordinates put every atom within 0.06 Å of its measured place.", "Measured: volume 13.11 Å³/atom (diffraction)."], "notes_on_the_results": {"notes": ["Through its 10 O, Ba shares edges with 4 Ba, 3 Cr and 3 P, and corners with 2 Ba, 1 Cr and 4 P. Through its 5 O, Cr shares edges with 3 Ba and 1 Cr, and corners with 1 Ba and 5 P. Through its 4 O, P1 shares corners with 3 Ba, 3 Cr and 1 P (P–O–P 125°). Through its 4 O, P2 shares edges with 3 Ba, and corners with 1 Ba, 2 Cr and 1 P (P–O–P 125°).", "Occupations of the d shells' natural orbitals, out of 1 for each spin, with U = 1 eV on Cr: Cr, majority 0.99 × 3, 0.95, 0.21 and minority 0.15, 0.06, 0.05, 0.04, 0.03.", "The electrons with a U may settle in several states, and this is the lowest that a search found in this cell."]}, "run_times": {"relaxation_and_ground_state": ["The learned potential PET-OMat, first guess at the structure, which DFT may not use (22 atoms): 10 s on 4 vCPUs (Intel Xeon).", "r²SCAN+U single point, 29 runs (spin-polarised): from 9 s (22 atoms, 36 k-points, light settings) to 52 s (44 atoms, 72 k-points) on 16 vCPUs, summing to 8.8 min.", "r²SCAN+U search for the lowest filling of the orbitals (22 atoms, 12 k-points, spin-polarised, light settings): 41 s on 4 vCPUs (AMD EPYC).", "r²SCAN+U search for the lowest filling of the orbitals (44 atoms, 6 k-points, spin-polarised, light settings): 12 s on 16 vCPUs (AMD EPYC).", "r²SCAN+U relaxation (22 atoms, 36 k-points, spin-polarised, 8 steps): 35 s on 16 vCPUs (AMD EPYC).", "r²SCAN+U single point with band energies, 2 runs (44 atoms, 72 k-points, spin-polarised): 80 s (bands at 59 k-points) and 96 s (bands at 87 k-points) on 16 vCPUs (AMD EPYC).", "Together these used 3.4 vCPU-hours."]}}